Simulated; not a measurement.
{"formula": "Y3Mg3Rh2Ir", "space_group": "P-62m", "property": "Bader charges", "method": {"name": "r²SCAN, with Bader's analysis of the density", "program": "our DFT code", "known_error": "In our tests on over 100 crystals, our DFT code's and VASP's mean charges of an element differed by 0.01 e in the median, and by about 0.3 e at most, in perchlorates, where our DFT code's match a calculation with all the electrons."}, "notes": ["A Bader charge is not an oxidation state: in a salt it's usually smaller, and in an alloy it also counts how the atoms share the space.", "Our own script averages the atoms' charges, and gives any maximum of the density on a bond between two like atoms of a non-metal or metalloid to those atoms.", "Electrons between the atoms, as in an electride, count as an atom's unless the density has a maximum there.", "The values leave out spin–orbit coupling."], "structure": {"cell": {"a": 7.248, "c": 4.066}, "sites": [["Y", "3f", 0.409, 0, 0], ["Mg", "3g", 0.7571, 0, 0.5], ["Rh", "2d", "1/3", "2/3", 0.5], ["Ir", "1a", 0, 0, 0]], "relaxed_in": "r²SCAN", "starting_structure": "a calculated one from the Open Quantum Materials Database"}, "values": {"mean_charges_e": {"Y": 1.59, "Mg": 1.43, "Rh": -2.7, "Ir": -3.66}, "mean_basin_volumes_Å3": {"Y": 16.5, "Mg": 6.9, "Rh": 36.1, "Ir": 42.7}}, "ground_state": {"method": "r²SCAN", "program": "our DFT code", "energy_above_hull_meV_per_atom": 13, "magnetic_order": "none"}, "run_times": {"this_property": ["Our DFT code, r²SCAN single point with Bader charges (9 atoms, 588 k-points): 35 s on 4 vCPUs (AMD EPYC)."]}}